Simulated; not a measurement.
{"formula": "C12H18", "space_group": "P-1", "property": "refractive index and optical absorption", "method": {"name": "r²SCAN+rVV10 by independent particles, moved to HSE06's gap, without excitons, local fields, phonons or spin–orbit coupling", "program": "dft", "known_error": "In our tests on three crystals of molecules or rare-gas atoms the refractive index was 6 to 9% too high, partly because their relaxed cells are denser than the measured ones."}, "notes": ["Local fields, which are strong in a molecule or a molecular ion, would lower the index most along its bonds, and can halve the birefringence.", "The onsets rest on HSE06's gap, which is too narrow in such crystals, and leave out excitons, which lower a real edge and so take back much of that error, or reverse it. In our two tests, that gap lay 0.3 and 0.4 eV above the measured edge of absorption.", "Coordinates of k are in the reciprocal axes of the conventional cell.", "The remaining notes are on the crystal's structure and ground state.", "In a crystal of molecules, the gap in r²SCAN+rVV10 was typically 35 to 45% narrower than by G₀W₀ in our tests."], "structure": {"cell": {"a": 5.17, "b": 5.977, "c": 7.946, "alpha": 104.52, "beta": 100.06, "gamma": 101.01}, "sites": [["C", "2i", 0.0669, 0.118, 0.1841], ["C", "2i", 0.1201, 0.8156, 0.9326], ["C", "2i", 0.1518, 0.2557, 0.3798], ["C", "2i", 0.1816, 0.9296, 0.117], ["C", "2i", 0.2626, 0.6276, 0.8615], ["C", "2i", 0.3672, 0.8451, 0.242], ["H", "2i", 0.02, 0.1857, 0.4587], ["H", "2i", 0.1474, 0.4418, 0.3992], ["H", "2i", 0.1644, 0.4509, 0.8672], ["H", "2i", 0.271, 0.6114, 0.723], ["H", "2i", 0.3574, 0.2532, 0.4391], ["H", "2i", 0.324, 0.882, 0.3743], ["H", "2i", 0.3441, 0.6532, 0.1922], ["H", "2i", 0.4712, 0.6727, 0.9389], ["H", "2i", 0.4185, 0.0701, 0.7418]], "relaxed_in": "r²SCAN+rVV10", "starting_structure": "a measured one from the Crystallography Open Database"}, "values": {"refractive_index_at_long_wavelengths": 1.74, "electronic_permittivity": 3.02, "refractive_index_at_589_nm": 1.78, "refractive_index_at_589_nm_by_polarisation": {"at 47° from a": 1.58, "nearly perpendicular to the ab plane": 1.86, "at 36° from b": 1.87}, "birefringence_at_long_wavelengths": 0.255, "birefringence_at_589_nm": 0.291, "abbe_number": 27, "onset_of_direct_absorption_at_1_per_μm_eV": 5.08, "onset_above_band_gap_eV": 0.21, "onset_of_direct_absorption_at_10_per_μm_eV": 5.13, "direct_absorption_at_589_nm_per_μm": 0, "efficiency_of_an_ideal_solar_cell_0.5_μm_thick_by_direct_absorption_percent": 0.0}, "ground_state": {"method": "r²SCAN+rVV10", "program": "dft", "energy_above_hull_meV_per_atom": 66, "magnetic_order": "none"}, "notes_on_the_results": {"notes": ["Every transition is moved up by 0.75 eV, which makes the least direct gap 5.08 eV, as in HSE06. The band gap in HSE06 is 4.88 eV, and without phonons nothing is absorbed between the two.", "The transition across r²SCAN+rVV10's least direct gap, at the zone-boundary point k = (0.5, 0, 0), is allowed: its Kane energy 2|p|²/m is 1.64 eV, as a mean over polarisations.", "Some polarisation reaches 1 per μm at 5.08 eV, and at 5.22 eV all of them do, a spread of 0.14 eV. The first polarisation lies at 48° from c and the last at 45° from a, 86° apart.", "Up to 12 eV, the mean ε₂, smoothed by 0.1 eV, has peaks of 8.5 at 5.5 eV and 1.9 at 9.8 eV.", "The remaining notes are on the crystal's structure and ground state.", "Its volume ends 7% smaller than in the measured structure from which it began. The calculation leaves out thermal and zero-point expansion."]}, "run_times": {"this_property": ["HSE06 single point with band energies (30 atoms, 30 k-points, bands at 8 k-points): 13 s on 16 vCPUs (AMD EPYC).", "r²SCAN+rVV10 single point with independent-particle optics (30 atoms, 72 k-points, 96 bands, k·p interpolation between the k-points): 18 s on 16 vCPUs (AMD EPYC).", "r²SCAN+rVV10 single point with independent-particle optics (30 atoms, 72 k-points, 1 k-point for the optics, 43 empty bands): 12 s on 16 vCPUs (AMD EPYC).", "Together these used 11 vCPU-minutes."]}}